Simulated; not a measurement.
{"formula": "MgAg2Zn3", "space_group": "C2/m", "property": "orbital make-up of the electronic states", "method": {"name": "r²SCAN, with Löwdin's projections of the states", "program": "our DFT code", "known_error": "In our tests on 61 crystals, our DFT code and VASP agreed within 0.05 eV on a centre and 1 point on a share nine times in ten, but another choice of orbitals often changes a share by 10 to 60% of itself, and typically moves a centre by 0.1 eV, or by 0.3 for an early metal's d and 0.7 for a metal's p."}, "notes": ["Our DFT code projects the states on free atoms' orbitals, made orthogonal by Löwdin's method, and our own script averages over energy, so counts and shares are approximate.", "A shell's centre is the mean energy of the middle 80% of its filled states, over all its element's atoms, and its marks are the means around their 10% and 90% points. Its count includes its share of the bonds, so a formally empty shell has one too.", "In our tests against measurement (in arXiv:1505.05245 and arXiv:2007.11150), r²SCAN put the d states of Zn and Cd 1.6 to 3.2 eV too high.", "Energies are from the Fermi level, and states are counted down to −12 eV, or −17 for Zn 3d. A shell may have gaps between its marks, so its centre is a mean and needn't be a level. Weight in a distant band can pull a mark far out, and the centre too.", "Densities of states are of both spins, and are converged to about 5%, except beside narrow peaks and in dips. Those at the Fermi level are averaged over about 0.1 eV, so beside a steep edge they take in its tail."], "caution": "Some of these results are doubtful; see the notes after them.", "structure": {"cell": {"a": 12.143, "b": 3.869, "c": 9.051, "beta": 116.48}, "sites": [["Mg", "4i", 0.1302, 0, 0.133], ["Ag", "4i", 0.2879, 0, 0.6249], ["Ag", "4i", 0.4501, 0, 0.1263], ["Zn", "4i", 0.0379, 0, 0.3802], ["Zn", "4i", 0.2027, 0, 0.8676], ["Zn", "4i", 0.3826, 0, 0.3851]], "relaxed_in": "r²SCAN", "starting_structure": "a calculated one from the Alexandria database"}, "values": {"filled_shells": {"Ag 4d": {"electrons_per_atom": 9.9, "centre_eV": -5.56, "lower_mark_eV": -6.7, "upper_mark_eV": -4.6}, "Zn 3d": {"electrons_per_atom": 10.0, "centre_eV": -7.86, "lower_mark_eV": -8.3, "upper_mark_eV": -7.3}}, "states_at_the_fermi_level_per_eV_per_atom": 0.23, "mean_states_per_eV_per_atom_in_ranges_from_the_fermi_level": {"−1.5 to 0 eV": 0.26, "−0.3 to 0 eV": 0.24, "0 to 0.3 eV": 0.24, "0 to 1.5 eV": 0.27}, "shares_at_the_fermi_level_percent": {"Ag 4d": 4, "Zn 3d": 1, "the rest": 95}, "states_at_the_fermi_level_per_eV_per_atom_of_its_element": {"Ag 4d": 0.027, "Zn 3d": 0.004}}, "ground_state": {"method": "r²SCAN", "program": "our DFT code", "energy_above_hull_meV_per_atom": 48, "magnetic_order": "none"}, "notes_on_the_results": {"notes": ["Within 1.5 eV of the Fermi level the density of states, per eV and atom and averaged over about 0.1 eV, is highest (0.30) at +0.80 eV. Within 1.5 eV of the Fermi level it is lowest (0.23) at the Fermi level.", "The rest of the states lies in shells that aren't named, such as most elements' outer s, or in no orbital, as between the atoms. At the Fermi level it is so large that the named shells are a poor description. Most metals' empty p shells aren't projected on, so their neighbours' counts and shares take in part of that weight."]}, "run_times": {"this_property": ["Our DFT code, r²SCAN single point with density of states (12 atoms, 10×10×10 k-mesh, 19×19×19 k-mesh for the density of states): 89 s on 16 vCPUs (AMD EPYC)."]}}